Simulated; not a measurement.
{"material": "amorphous Sb₂₄Ge₈S₆₈", "family": "infrared chalcogenide glasses", "design": {"base": "S", "second": "Sb", "second_percent": 24, "third": "Ge", "third_percent": 8, "fourth": null, "fourth_percent": 0}, "nominal_atomic_percent": {"Ge": 8.0, "S": 68.0, "Sb": 24.0}, "method": "A learned potential (a NEP) cooled 6 melts of about 100 atoms (starting temperature 1200 K) at 0.7 K/ps, under 0.3 GPa, and another, PET-MAD, annealed them. r²SCAN+rVV10 then relaxed each glass's atoms and volume at 0 K. The melts were cooled under a load, which was chosen to bring six trial glasses near their measured densities. So fast a quench leaves more disorder than a real glass has, and the composition may really crystallise or unmix. VASP then calculated the cells in r²SCAN+rVV10 at one k-point, without spin. A cell counts as relaxed if no force is over 0.15 eV/Å. A learned potential proposes how the ions follow a strain or a field, and directions in which it slides are pinned. That can leave one cell's modulus a fifth too high. The moduli are Voigt's averages, an upper bound. Neighbours are counted within 0.4 Å of the sum of their covalent radii but not across four-membered rings, and their means are over the atoms. The mean bond length averages each kind of bond's median. The formation energy is from the elements' crystals and molecules, whose runs had their own cutoff and k-meshes, with no correction. The electrons' responses are plain r²SCAN's. The spectrum is of independent electrons on a finer mesh, with the empty bands raised by HSE06's shift. Tauc's line is fitted where α is 100,000 to 400,000 per cm. The index is at 1550 nm, from that spectrum alone. The index leaves out the defects' absorption, below the Tauc gap or under 0.25 eV in r²SCAN. A nearly gapless cell's index can be a fifth from the others'.", "check_against_measurements": {"summary": "Against measurements on chalcogenide films and glasses, this method's mean error, and its root-mean-square error in a change, were: density 3% low and 4% (32 cases, and 1 with no value); Young's modulus 14% low and 20% (32 cases); index 7% high and 11% (18 cases); dielectric constant κ 4% high and 24% (8 cases, and 2 with no value); Tauc gap 22% low and 29% (27 cases). Over amorphous materials of all sorts, they were 1% high and 2% for 50 bond lengths, and 1% high and 13% for 53 coordination numbers. Between like materials the Tauc gap did no better than predicting no change. There were too few cases to judge dielectric constant κ. No formation energy or thermal conductivity was compared.", "properties": {"density": {"bar": "met", "least_change_taken_as_resolved": "10%"}, "Young's modulus": {"bar": "missed, with an error in a change of 20%, against a bar of 13% and 44% for predicting no change", "least_change_taken_as_resolved": "22%"}, "refractive index": {"bar": "missed, with an error in a change of 11%, against a bar of 3.5% and 22% for predicting no change", "least_change_taken_as_resolved": "13%"}, "mean bond length": {"bar": "missed, with an error in a change of 2.7% among films, against a bar of 2% and 22% for predicting no change", "least_change_taken_as_resolved": "4%"}, "mean coordination number": {"bar": "missed, with an error in a change of 13% (15% among films), against a bar of 10% and 69% for predicting no change", "least_change_taken_as_resolved": "17%"}}, "failed": {"Tauc gap, between like materials": "an error in a change of 29%, against a bar of 9% and 24% for predicting no change"}}, "remarks": ["Tauc's line is fitted to the cells' mean r²SCAN spectrum of independent electrons, raised by that much, where α is 100,000 to 400,000 cm⁻¹."], "density_g_per_cm3": {"mean": 3.467, "standard_error": 0.032, "cells": 6}, "youngs_modulus_gpa": {"mean": 18.479, "standard_error": 0.786, "cells": 5}, "refractive_index": {"mean": 2.508, "standard_error": 0.025, "cells": 4}, "tauc_gap_ev": {"mean": 2.025, "standard_error": 0.031, "cells": 4}, "mean_coordination": {"mean": 2.47, "standard_error": 0.022, "cells": 6}, "mean_bond_length_angstrom": {"mean": 2.376, "standard_error": 0.003, "cells": 6}, "formation_energy_ev_per_atom": {"mean": -0.169, "standard_error": 0.003, "cells": 6}, "reuss_lower_bound_on_youngs_modulus_gpa": 16.605, "neighbours": {"Ge": {"S": {"number": 4.0, "median_distance_angstrom": 2.23}}, "S": {"Ge": {"number": 0.471, "median_distance_angstrom": 2.23}, "S": {"number": 0.402, "median_distance_angstrom": 2.043}, "Sb": {"number": 1.145, "median_distance_angstrom": 2.494}}, "Sb": {"S": {"number": 3.243, "median_distance_angstrom": 2.494}}}, "spectrum": {"note": "Near and below the gap it includes the defect states that so fast a quench leaves.", "photon_energy_ev": [1.0, 1.5, 2.0, 2.5, 3.0, 3.5, 4.0, 4.5, 5.0], "epsilon_2": [1.16, 0.925, 1.042, 1.261, 3.185, 5.447, 7.359, 8.336, 8.432]}, "notes_on_the_results": {"remarks": ["Cell 1 gave no response to a field. Its gap in r²SCAN is under 0.25 eV, which is too narrow for a finite field.", "Cell 1 gave no elastic constants. The learned potential, which proposes the ions' moves, kept sliding into other minima.", "Cell 2 gave no response to a field. Its ε∞ was very uneven or far too large, as a level in the gap can make it, and is left out.", "Cell 3 gave no response to a field. Its gap in r²SCAN is under 0.25 eV, which is too narrow for a finite field.", "HSE06's highest filled and lowest empty levels at Γ, which may be a defect's, lie 0.34, 0.41, 0.17, 1.30 eV apart in the cells. It puts the six levels on each side of the gap 0.48 eV further apart, on average, than r²SCAN does.", "The cells' own indices are 2.507, 2.441, 2.519, 2.563, and those cells' mean density is 3.475 g/cm³."]}, "run_times": ["melt and quench on a learned NEP in LAMMPS, and an anneal on PET-MAD-S 1.6, 6 runs (100 atoms): 1,100 to 1,342 s each on 4 vCPUs (AMD EPYC).", "r²SCAN+rVV10 relaxation in VASP, 6 runs (100 atoms): 721 to 1,921 s each on 16 vCPUs (AMD EPYC, Intel Xeon).", "r²SCAN response to a field in VASP, with no result, 2 runs: 128 to 155 s each on 16 vCPUs (AMD EPYC, Intel Xeon).", "r²SCAN+rVV10 elastic constants in VASP, with no result: 256 s on 16 vCPUs (Intel Xeon).", "HSE06 levels in VASP, 4 runs (100 atoms): 187 to 503 s each on 16 vCPUs (AMD EPYC, Intel Xeon).", "r²SCAN optical spectrum in VASP, 4 runs (100 atoms): 669 to 1,171 s each on 16 vCPUs (AMD EPYC).", "r²SCAN response to a field in VASP, 2 runs (100 atoms): 1,083 to 2,438 s each on 16 vCPUs (Intel Xeon).", "r²SCAN+rVV10 force constants in VASP, 2 runs (100 atoms): 383 to 719 s each on 16 vCPUs (Intel Xeon).", "r²SCAN+rVV10 elastic constants in VASP, 5 runs (100 atoms): 902 to 1,456 s each on 16 vCPUs (AMD EPYC, Intel Xeon)."]}